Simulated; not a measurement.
{"defect": "a vacancy of O", "place": "3.3 Å from the electrode's outer plane at interface 2, in the amorphous HfO₂", "stack": "amorphous HfO₂ between Ru(0001) electrodes", "series": ["A vacancy of O, in a stack of amorphous HfO₂ between Ru(0001) electrodes, by its depth"], "model": "The clean cell has 204 atoms and an area of 95 Å², with sides of 9.8 and 9.8 Å. It repeats the electrode and the oxide with no vacuum, so it's a shorted capacitor with two interfaces, whose outer planes of metal are 19.0 Å apart. The electrode is 5 atomic planes of hcp Ru(0001). It has r²SCAN's lattice. The oxide has its exact formula, with no further oxygen for the electrode. So thin a glass lies partly in layers along the electrodes. The learned potential PET-MAD melted the oxide and cooled it over 19 ps to its bulk's density, with springs that kept the electrode whole and the layers from mixing. r²SCAN took the lowest of 2 such stacks, tried 14 local disturbances on it (none of the last round lowered it by over 0.06 eV), and relaxed its atoms and period. It is one model, and a real interface has many structures. A barrier comes from a straight line through the oxide's inner potentials, extended towards the metal, though in a glass they can bend. ", "method": "Plane-wave PAW DFT, with waves that fade out about a cutoff of 510 eV and end at 561, a shifted 2×2×1 k-mesh and 0.2 eV of Gaussian smearing, extrapolated to none. The meta-GGA r²SCAN relaxed all the atoms. The screened hybrid HSE06, the meta-GGA LAK and the GGA PBEsol are single points on its structures. Each functional's last run had a search for lower electronic states, and a free spin unless a note says otherwise. A hybrid gives the oxide the widest gap of these, and is the least suited to the metal. The learned potential PET-MAD relaxed 8 starts at this site. r²SCAN relaxed 1 of the resulting forms. Before r²SCAN's lowest form was chosen, another learned potential relaxed 64 distortions of the best so far, and r²SCAN relaxed 3 of the new forms that it gave. The lattice is the clean stack's. Every formation energy includes r²SCAN's step to a 4×4×1 mesh, which is −0.05 eV. The oxide's band edges are its bulk's in the same functional, lined up by the potential at its inner atoms. A glass's lie in the tails of its bands. The cell is neutral, so any charge on the defect comes from the electrodes, whose Fermi level sets it. Every value is for this cell's 10.5 × 10¹³ defects per cm², with no correction to a lone defect. Inside the oxide that density favours smaller charges, lowers a positive defect's levels and raises a negative one's. No value has vibrations or temperature.", "known_errors": "Against 10 measured barriers for electrons, in stacks with stoichiometric interfaces, HSE06 was 1.34 eV off on average (42% of their size), mostly too low. That failed our check, as it did no better between like cases than predicting no change. Against 8 measured barriers for electrons, in stacks with oxidised interfaces, HSE06 was 0.80 eV off on average (25% of their size), mostly too low. That failed our check, as it did no better between like cases than predicting no change. A defect's shift of the barrier had the measured sign in 9 of 9 cases in HSE06, as a median over sites, though 7 of those medians were under 0.1 eV. No formation energy or size of a shift was checked. Where this model's barriers differ from a real gate's, a defect inside the oxide can take another charge there, and its energy differs by about its charge times that. In r²SCAN, doubling the cell's area (at one k-point) lowered the formation energies of charged defects inside the oxide by 0.07 to 0.21 eV in HfO₂ (four cases, averaging 3.5% of their mean size) and by 0.4 to 0.5 eV in SiO₂ (three, 23%). It moved two in amorphous Al₂O₃ by −0.1 and +0.7 eV, the second of which had rebuilt the small cell's glass, and two at an interface by up to 0.06 eV. A harder search, from other random starts, agreed within 0.02 eV in 22 of 23 sampled cases, and lowered one O vacancy in a glass by 1.4 eV (23%). Both used only PET-MAD. Further starts from another learned potential lowered 5 of 50 cases by over 0.1 eV, by a median of 0.4 eV (19%) and up to 4.8, and the method says whether this case had those. No search annealed, so a lower form can still be missed, above all in a glass.", "notes": ["The barrier's shift is this form's, and not the defect's in general. In r²SCAN another form is 0.03 eV higher, and at this cell's density shifts it by −0.33 eV instead of −0.17.", "With a free spin HSE06 makes a false magnet of this electrode (0.26 μB on its average atom), so its values here have no spin.", "In LAK the spins of far atoms differ from the clean stack's, which adds noise to that energy."], "conventions": "A formation energy exchanges atoms with O₂ molecules. Edges and peaks count from the Fermi level, and the near atoms' places from the defect, with z rising through the oxide from interface 1 to 2. The barrier runs from the Fermi level to the oxide's conduction edge. The bands' shift fades towards a far electrode because the two are shorted. The barrier's shift follows that of the bands back to the nearer interface, and a positive one raises the electrode's effective work function. A peak is one in the density of Kohn–Sham states on the oxide's atoms near the defect, between −5 and +2.8 eV, and isn't a charge transition level. An orbital of both spins that lay wholly on those atoms would count as two states. The energy of moving this site's O atom elsewhere is the vacancy's formation energy plus that of the O in its new place, in a separate cell with r²SCAN's structure, so the two don't interact. A negative scavenging energy means that the electrode's interior would take it. An O that is added at the interface often takes another's site and pushes that one along it or into the oxide, so its energy depends on this model's structure.", "the_site_in_the_clean_stack_in_r²SCAN": [{"atom": "O198", "bonds_angstrom": ["Hf 2.02", "Hf 2.07", "Hf 2.09"], "bader_charge": -1.34}], "formation_energy_eV": {"HSE06": 4.17, "LAK": 4.51, "r²SCAN": 4.49, "PBEsol": 4.25}, "scavenging_energies_eV": {"between the electrode's inner atoms": {"HSE06": 5.25, "LAK": 5.61, "r²SCAN": 5.41, "PBEsol": 5.04}}, "moving_its_O_to_the_nearer_interface_eV": {"HSE06": 1.13, "LAK": 1.35, "r²SCAN": 1.22, "PBEsol": 1.05}, "electron_barrier_of_the_clean_interface_eV": {"HSE06": 2.7, "LAK": 2.25, "r²SCAN": 2.17, "PBEsol": 1.89}, "shift_of_that_barrier_eV": {"HSE06": -0.21, "LAK": -0.18, "r²SCAN": -0.17, "PBEsol": -0.14}, "agreement_of_the_functionals": {"formation_energy": "the same sign in all, with a spread of 0.34 eV, or 8% of its mean size", "shift_of_the_barrier": "the same sign in all, with a spread of 0.07 eV, or 40% of its mean size"}, "relaxed_structure": {"r²SCAN": {"bonds_angstrom": {"Hf102": {"O162": 2.0, "O101": 2.01, "O176": 2.01, "O149": 2.02, "O92": 2.11}, "Hf82": {"O187": 1.96, "O84": 2.0, "O92": 2.04, "O139": 2.06, "O154": 2.09, "Ru11": 3.28}, "Hf181": {"O96": 2.02, "O84": 2.03, "O192": 2.03, "O194": 2.04, "O119": 2.2, "O166": 2.43}}, "distances_across_the_vacancy_angstrom": {"Hf102–Hf82": {"now": 3.6, "clean": 3.44}, "Hf82–Hf181": {"now": 3.87, "clean": 3.46}, "Hf102–Hf181": {"now": 4.37, "clean": 3.77}}, "new_bonds_between_host_atoms_angstrom": {"Hf126–O187": 2.47, "O166–Hf181": 2.43}, "broken_bonds_angstrom": {"Ru7–O84": 2.92, "Ru14–O92": 3.05}, "largest_move_of_a_host_atom_angstrom": {"within 5 Å": 0.83, "beyond": 0.21}, "near_atoms_angstrom": {"O92": [-1.89, 0.01, 0.48], "Hf102": [-1.01, 1.64, -0.54], "O84": [0.7, -1.86, 0.5], "Hf82": [-1.27, -1.89, 0.12], "O192": [1.79, 0.89, 1.14], "O162": [0.61, 1.63, -1.73], "Hf181": [2.46, -0.86, 0.36], "O187": [-1.43, -1.87, -1.83], "O96": [2.46, -1.31, -1.61], "O101": [-1.52, 2.64, 1.12], "Ru10": [-0.42, 0.27, 3.35], "O176": [-2.77, 1.36, -1.47], "O119": [3.55, 0.76, -0.67], "O203": [-0.9, -0.01, -3.6], "O149": [-1.14, 3.51, -1.28], "O153": [1.51, 3.63, 0.15], "O154": [-3.34, -2.15, -0.06], "O139": [-0.94, -3.92, 0.28], "Ru11": [-1.14, -2.29, 3.37], "O166": [2.85, -3.14, 1.09], "O194": [4.38, -1.05, 1.03]}}}, "other_minima_without_the_electronic_search": {"r²SCAN": [{"eV_higher": 0.03}, {"eV_higher": 0.22}]}, "electrons": {"HSE06": {"oxide_edges_nearest_the_defect_in_the_clean_stack_eV": {"valence": -2.88, "conduction": 2.67}, "those_edges_as_the_layer_of_defects_shifts_them_eV": {"valence": -3.12, "conduction": 2.44}, "peaks_that_it_adds_in_that_gap": "none found", "bader_electrons_gained_by_the_electrode": 0.94, "bader_charges": {"Hf102": 2.69, "Hf82": 2.65, "Hf181": 2.68}, "their_changes_from_the_clean_stack": {"Hf102": -0.04, "Hf82": 0.0, "Hf181": -0.06}, "shift_of_the_oxide's_bands_eV_by_distance_from_that_interface": {"4 Å": -0.27, "7 Å": -0.16, "10 Å": -0.07, "13 Å": -0.06, "15 Å": -0.03}}, "LAK": {"oxide_edges_nearest_the_defect_in_the_clean_stack_eV": {"valence": -2.37, "conduction": 2.22}, "those_edges_as_the_layer_of_defects_shifts_them_eV": {"valence": -2.57, "conduction": 2.01}, "peaks_that_it_adds_in_that_gap": "none found", "bader_electrons_gained_by_the_electrode": 0.98, "bader_charges": {"Hf102": 2.69, "Hf82": 2.66, "Hf181": 2.68}, "their_changes_from_the_clean_stack": {"Hf102": -0.04, "Hf82": 0.01, "Hf181": -0.07}, "spin_on_the_near_atoms_muB": 0.01, "shift_of_the_oxide's_bands_eV_by_distance_from_that_interface": {"4 Å": -0.24, "7 Å": -0.14, "10 Å": -0.06, "13 Å": -0.05, "15 Å": -0.02}}, "r²SCAN": {"oxide_edges_nearest_the_defect_in_the_clean_stack_eV": {"valence": -2.3, "conduction": 2.15}, "those_edges_as_the_layer_of_defects_shifts_them_eV": {"valence": -2.5, "conduction": 1.95}, "peaks_that_it_adds_in_that_gap": "none found", "bader_electrons_gained_by_the_electrode": 0.92, "bader_charges": {"Hf102": 2.64, "Hf82": 2.61, "Hf181": 2.63}, "their_changes_from_the_clean_stack": {"Hf102": -0.04, "Hf82": 0.0, "Hf181": -0.07}, "spin_on_the_near_atoms_muB": 0.0, "shift_of_the_oxide's_bands_eV_by_distance_from_that_interface": {"4 Å": -0.24, "7 Å": -0.14, "10 Å": -0.06, "13 Å": -0.05, "15 Å": -0.02}}, "PBEsol": {"oxide_edges_nearest_the_defect_in_the_clean_stack_eV": {"valence": -2.03, "conduction": 1.86}, "those_edges_as_the_layer_of_defects_shifts_them_eV": {"valence": -2.2, "conduction": 1.69}, "peaks_that_it_adds_in_that_gap": "none found", "bader_electrons_gained_by_the_electrode": 0.85, "bader_charges": {"Hf102": 2.53, "Hf82": 2.49, "Hf181": 2.51}, "their_changes_from_the_clean_stack": {"Hf102": -0.04, "Hf82": 0.0, "Hf181": -0.07}, "spin_on_the_near_atoms_muB": 0.0, "shift_of_the_oxide's_bands_eV_by_distance_from_that_interface": {"4 Å": -0.2, "7 Å": -0.12, "10 Å": -0.04, "13 Å": -0.04, "15 Å": -0.02}}}, "run_times": ["search of the defect's forms with the learned potential PET-MAD, 3 runs (203 to 205 atoms): 246 to 290 s each on 16 vCPUs (AMD EPYC).", "relaxation with r²SCAN, 18 runs (203 to 205 atoms): 102 to 892 s each on 16 vCPUs (AMD EPYC, Intel Xeon).", "single point with r²SCAN, 8 runs (203 to 205 atoms): 321 to 1,947 s each on 16 vCPUs (AMD EPYC).", "relaxations with a learned potential, and not DFT, 3 runs (203 to 205 atoms): 6 to 16 s each on one shared H100.", "single point with HSE06, 4 runs (203 to 205 atoms): 63 to 1,235 s each on one H200.", "single point with LAK, 4 runs (203 to 205 atoms): 3,560 to 6,884 s each on 16 vCPUs (AMD EPYC, Intel Xeon).", "single point with PBEsol, 4 runs (203 to 205 atoms): 478 to 1,218 s each on 16 vCPUs (AMD EPYC).", "survey of an interstitial's places with the learned potential PET-MAD, 2 runs (205 atoms): 71 to 101 s each on 16 vCPUs (AMD EPYC, Intel Xeon).", "single point with HSE06 (205 atoms): 74 s on one H100."]}